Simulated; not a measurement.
{"material": "amorphous As₁₈S₈₂", "family": "selector and phase-change alloys", "design": {"base": "S", "second": "As", "second_percent": 18, "third": null, "third_percent": 0, "fourth": null, "fourth_percent": 0}, "nominal_atomic_percent": {"As": 18.0, "S": 82.0}, "method": "One cell of this glass, which learned potentials quenched from the melt and DFT then relaxed. One cell's values scatter about the glass's. The melts were cooled under a load, which was chosen to bring six trial glasses near their measured densities. So fast a quench leaves more disorder than a real glass has, and the composition may really crystallise or unmix. VASP then calculated the cells in r²SCAN+rVV10 at one k-point, without spin. A cell counts as relaxed if no force is over 0.15 eV/Å. A learned potential proposes how the ions follow a strain or a field, and directions in which it slides are pinned. That can leave one cell's modulus a fifth too high. The moduli are Voigt's averages, an upper bound. Neighbours are counted within 0.4 Å of the sum of their covalent radii but not across four-membered rings, and their means are over the atoms. The mean bond length averages each kind of bond's median. The formation energy is from the elements' crystals and molecules, whose runs had their own cutoff and k-meshes, with no correction. The electrons' responses are plain r²SCAN's. The spectrum is of independent electrons on a finer mesh, with the empty bands raised by HSE06's shift. Tauc's line is fitted where α is 100,000 to 400,000 per cm. The index is at 1550 nm, from that spectrum alone. The index leaves out the defects' absorption, below the Tauc gap or under 0.25 eV in r²SCAN. A nearly gapless cell's index can be a fifth from the others'.", "check_against_measurements": {"summary": "Against measurements on chalcogenide films and glasses, this method's mean error, and its root-mean-square error in a change, were: density 3% low and 4% (32 cases, and 1 with no value); Young's modulus 14% low and 20% (32 cases); index 7% high and 11% (18 cases); dielectric constant κ 4% high and 24% (8 cases, and 2 with no value); Tauc gap 22% low and 29% (27 cases). Over amorphous materials of all sorts, they were 1% high and 2% for 50 bond lengths, and 1% high and 13% for 53 coordination numbers. Between like materials the Tauc gap did no better than predicting no change. There were too few cases to judge dielectric constant κ. No formation energy or thermal conductivity was compared.", "properties": {"density": {"bar": "met", "least_change_taken_as_resolved": "10%"}, "Young's modulus": {"bar": "missed, with an error in a change of 20%, against a bar of 13% and 44% for predicting no change", "least_change_taken_as_resolved": "22%"}, "refractive index": {"bar": "missed, with an error in a change of 11%, against a bar of 3.5% and 22% for predicting no change", "least_change_taken_as_resolved": "13%"}, "mean bond length": {"bar": "missed, with an error in a change of 2.7% among films, against a bar of 2% and 22% for predicting no change", "least_change_taken_as_resolved": "4%"}, "mean coordination number": {"bar": "missed, with an error in a change of 13% (15% among films), against a bar of 10% and 69% for predicting no change", "least_change_taken_as_resolved": "17%"}}, "failed": {"Tauc gap, between like materials": "an error in a change of 29%, against a bar of 9% and 24% for predicting no change"}}, "atoms_in_the_cell": {"As": 18, "S": 82}, "density_g_per_cm3": 2.464, "youngs_modulus_gpa": 10.608, "mean_coordination": 2.18, "mean_bond_length_angstrom": 2.167, "formation_energy_ev_per_atom": 0.019, "bulk_modulus_gpa": 7.985, "shear_modulus_gpa": 4.148, "failures": [], "structure_from_the_learned_potential": {"cubic_cell_side_angstrom": 13.812, "positions_angstrom": {"As": [[8.109, 2.336, 1.381], [11.427, 0.566, 2.22], [3.798, 4.98, 7.788], [9.154, 4.305, 6.269], [1.198, 4.603, 3.067], [9.526, 11.293, 10.562], [6.16, 13.499, 2.227], [7.208, 3.93, 11.317], [5.611, 0.333, 5.641], [6.371, 11.21, 4.484], [13.511, 12.631, 13.739], [4.578, 8.907, 13.011], [6.994, 1.463, 8.76], [5.181, 4.36, 1.315], [12.305, 11.542, 6.015], [10.649, 5.825, 4.091], [0.777, 4.061, 8.027], [3.385, 9.239, 5.925]], "S": [[4.302, 4.724, 4.497], [11.996, 9.044, 9.805], [10.804, 0.215, 4.385], [8.959, 4.444, 9.953], [12.808, 6.49, 1.484], [10.133, 1.137, 7.667], [1.73, 3.27, 0.023], [6.086, 8.49, 7.744], [0.716, 4.02, 10.333], [13.101, 8.388, 6.614], [7.434, 12.773, 5.733], [12.062, 5.965, 9.591], [11.287, 5.52, 0.496], [5.931, 1.42, 3.639], [2.058, 13.38, 6.342], [10.08, 12.787, 13.369], [0.514, 2.946, 1.642], [2.865, 8.714, 10.08], [2.717, 6.776, 10.727], [13.535, 3.915, 4.69], [10.941, 12.139, 8.991], [8.021, 9.975, 13.203], [8.625, 4.769, 4.116], [6.466, 1.067, 0.428], [2.647, 0.978, 11.065], [2.086, 11.949, 9.406], [7.553, 9.283, 4.844], [12.569, 10.593, 13.309], [11.719, 3.775, 3.799], [4.509, 5.629, 13.37], [1.829, 6.022, 7.486], [5.933, 7.074, 12.968], [9.944, 6.833, 13.533], [11.395, 9.456, 6.351], [7.495, 11.042, 9.544], [0.464, 9.705, 12.609], [1.577, 11.664, 7.432], [4.998, 7.598, 6.308], [4.262, 9.655, 2.513], [4.635, 9.487, 10.811], [0.655, 0.771, 10.745], [6.102, 10.556, 13.582], [11.866, 2.285, 7.299], [5.734, 2.944, 9.919], [8.785, 7.502, 1.33], [13.421, 1.067, 7.584], [10.699, 5.963, 6.346], [9.924, 9.126, 9.956], [13.522, 7.626, 4.72], [4.241, 5.68, 9.974], [10.602, 0.309, 9.459], [3.861, 13.075, 2.475], [12.504, 4.297, 10.616], [0.468, 12.482, 10.489], [1.259, 8.588, 0.32], [7.936, 8.968, 6.793], [5.483, 13.561, 8.947], [8.311, 1.98, 11.787], [0.334, 0.369, 5.664], [13.001, 12.781, 2.124], [3.406, 2.116, 0.164], [13.151, 9.319, 3.543], [4.64, 11.067, 5.968], [8.272, 6.072, 8.917], [0.195, 10.819, 4.569], [12.657, 7.527, 10.936], [9.496, 2.489, 13.352], [2.724, 2.955, 8.016], [11.743, 0.03, 12.869], [10.614, 11.985, 4.59], [6.34, 12.506, 10.453], [4.71, 5.936, 2.887], [2.924, 3.334, 3.866], [0.641, 6.646, 0.207], [3.0, 0.333, 12.978], [2.907, 8.76, 3.739], [9.565, 13.25, 1.545], [8.991, 9.522, 1.165], [7.378, 4.471, 0.922], [7.351, 5.325, 7.258], [6.395, 2.19, 6.694], [3.399, 11.31, 1.578]]}}, "structure_relaxed_by_dft": {"cubic_cell_side_angstrom": 13.891, "positions_angstrom": {"As": [[8.054, 2.342, 1.399], [11.441, 0.575, 2.247], [3.945, 5.028, 7.78], [9.214, 4.336, 6.135], [1.083, 4.675, 3.135], [9.576, 11.458, 10.589], [6.17, 13.564, 2.26], [7.356, 3.942, 11.261], [5.691, 0.28, 5.678], [6.409, 11.098, 4.422], [13.487, 12.686, 13.8], [4.596, 8.984, 13.17], [7.098, 1.337, 8.786], [5.166, 4.465, 1.35], [12.38, 11.578, 6.02], [10.721, 5.898, 4.043], [0.908, 4.104, 8.071], [3.441, 9.229, 5.984]], "S": [[4.239, 4.826, 4.504], [12.106, 9.246, 9.918], [10.877, 0.223, 4.438], [9.138, 4.361, 9.906], [12.786, 6.645, 1.499], [10.251, 1.254, 7.766], [1.659, 3.401, 0.057], [6.065, 8.372, 7.874], [0.717, 4.066, 10.355], [13.067, 8.497, 6.774], [7.474, 12.748, 5.574], [12.232, 6.101, 9.486], [11.402, 5.513, 0.527], [5.856, 1.4, 3.67], [2.139, 13.494, 6.48], [10.097, 12.851, 13.478], [0.382, 3.097, 1.624], [2.846, 8.705, 10.334], [2.932, 6.698, 10.806], [13.52, 3.875, 4.731], [10.872, 12.186, 8.852], [8.051, 10.051, 13.276], [8.652, 4.951, 4.01], [6.422, 1.081, 0.449], [2.701, 0.835, 11.229], [1.987, 11.904, 9.452], [7.69, 9.255, 5.074], [12.516, 10.66, 13.431], [11.713, 3.781, 3.815], [4.468, 5.704, 13.456], [1.973, 6.08, 7.555], [5.905, 7.119, 13.067], [10.018, 6.715, 13.504], [11.361, 9.545, 6.399], [7.444, 11.051, 9.851], [0.352, 9.794, 12.716], [1.617, 11.704, 7.45], [5.126, 7.624, 6.304], [4.254, 9.601, 2.57], [4.613, 9.542, 10.956], [0.745, 0.767, 10.737], [6.146, 10.596, 13.794], [12.017, 2.34, 7.273], [5.888, 2.904, 9.884], [8.811, 7.42, 1.144], [13.584, 1.153, 7.499], [10.733, 6.024, 6.297], [10.008, 9.269, 10.193], [13.554, 7.677, 4.916], [4.524, 5.872, 9.887], [10.823, 0.281, 9.445], [3.896, 13.043, 2.519], [12.568, 4.417, 10.511], [0.36, 12.584, 10.443], [1.177, 8.715, 0.366], [7.894, 9.309, 7.028], [5.537, 13.569, 8.955], [8.359, 1.977, 11.896], [0.453, 0.315, 5.656], [13.125, 12.995, 2.148], [3.298, 2.181, 0.242], [13.219, 9.302, 3.642], [4.687, 11.061, 5.94], [8.553, 6.024, 8.867], [0.196, 10.846, 4.598], [12.752, 7.641, 10.9], [9.507, 2.492, 13.481], [2.872, 3.016, 8.155], [11.74, 0.062, 12.996], [10.679, 12.077, 4.623], [6.308, 12.608, 10.58], [4.875, 6.04, 2.941], [2.88, 3.453, 3.821], [0.578, 6.784, 0.249], [2.863, 0.38, 13.235], [2.872, 8.779, 3.812], [9.603, 13.262, 1.603], [9.069, 9.445, 1.071], [7.329, 4.444, 0.798], [7.492, 5.351, 7.258], [6.632, 2.076, 6.672], [3.424, 11.264, 1.628]]}}, "run_times": ["melt and quench on a learned NEP in LAMMPS, and an anneal on PET-MAD-S 1.6, 6 runs (100 atoms): 1,095 to 1,455 s each on 4 vCPUs (AMD EPYC).", "r²SCAN+rVV10 relaxation in VASP, 6 runs (100 atoms): 422 to 1,596 s each on 16 vCPUs (AMD EPYC, Intel Xeon).", "r²SCAN response to a field in VASP, with no result: 66 s on 16 vCPUs (Intel Xeon).", "r²SCAN+rVV10 elastic constants in VASP, 6 runs (100 atoms): 971 to 1,699 s each on 16 vCPUs (AMD EPYC, Intel Xeon).", "HSE06 levels in VASP, 4 runs (100 atoms): 150 to 1,166 s each on 16 vCPUs (AMD EPYC, Intel Xeon).", "r²SCAN optical spectrum in VASP, 4 runs (100 atoms): 432 to 711 s each on 16 vCPUs (AMD EPYC).", "r²SCAN response to a field in VASP, 3 runs (100 atoms): 1,943 to 4,174 s each on 16 vCPUs (AMD EPYC, Intel Xeon).", "r²SCAN+rVV10 force constants in VASP, 2 runs (100 atoms): 482 to 685 s each on 16 vCPUs (AMD EPYC, Intel Xeon)."]}